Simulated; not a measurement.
{"formula": "Rh2InAl", "space_group": "P4/mmm", "property": "Bader charges", "method": {"name": "r²SCAN, with Bader's analysis of the density", "program": "our DFT code", "known_error": "In our tests on over 100 crystals, our DFT code's and VASP's mean charges of an element differed by 0.01 e in the median, and by about 0.3 e at most, in perchlorates, where our DFT code's match a calculation with all the electrons."}, "notes": ["A Bader charge is not an oxidation state: in a salt it's usually smaller, and in an alloy it also counts how the atoms share the space.", "Our own script averages the atoms' charges, and gives any maximum of the density on a bond between two like atoms of a non-metal or metalloid to those atoms.", "Electrons between the atoms, as in an electride, count as an atom's unless the density has a maximum there."], "values": {"mean_charges_e": {"Rh": -1.35, "In": 0.64, "Al": 2.05}, "mean_basin_volumes_Å3": {"Rh": 19.6, "In": 14.9, "Al": 5.3}}, "structure": {"cell": {"a": 3.001, "c": 6.595}, "sites": [["Rh", "2g", 0, 0, 0.2765], ["In", "1c", 0.5, 0.5, 0], ["Al", "1d", 0.5, 0.5, 0.5]], "relaxed_in": "r²SCAN", "starting_structure": "a calculated one from the Alexandria database"}, "ground_state": {"method": "r²SCAN", "program": "our DFT code", "energy_above_hull_meV_per_atom": 25, "magnetic_order": "none"}, "run_times": {"this_property": ["Our DFT code, r²SCAN single point with Bader charges (4 atoms, 3,388 k-points): 16 s on 4 vCPUs (AMD EPYC)."]}}